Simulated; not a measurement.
{"formula": "Pd2HfIn", "space_group": "Fm-3m", "property": "relaxed structure and formation energy", "method": {"name": "r²SCAN", "program": "dft", "known_error": "On alloys and other crystals with few anions or none in our tests, it missed measured formation enthalpies by 0.05 eV per atom and volumes by 1.5% on average."}, "notes": ["A learned potential took the relaxation's first steps, and DFT finished it. No distortion of lower symmetry was looked for, except any that an order of spins or orbitals brings, so the crystal may be unstable against one.", "The values with spin–orbit coupling rest on a further run, with no atom moved. All the others leave it out.", "The hull is built from a list of measured and predicted phases of these elements, in the same method. Most of those were relaxed by a learned potential and then loosely by DFT, which in a few left the potential's cell as it was.", "In our tests the cohesive energies of 22 transition metals missed by 0.4 eV per atom on average, and a compound carries its elements' errors in proportion.", "The states at the Fermi level are averaged over about 0.1 eV.", "Our list of phases has no other structure of this formula, so none was compared.", "The relaxed crystal is itself among the listed phases, one from the Materials Project."], "structure": {"cell": {"a": 6.546}, "sites": [["Pd", "8c", 0.25, 0.25, 0.25], ["Hf", "4a", 0, 0, 0], ["In", "4b", 0.5, 0.5, 0.5]], "relaxed_in": "r²SCAN", "before_relaxation": {"source": "a calculated one from the Materials Cloud three-dimensional crystals database, as copied in the data set Massive Atomic Diversity", "space_group": "Fm-3m", "cell": {"a": 6.502}, "sites": [["Pd", "8c", 0.25, 0.25, 0.25], ["Hf", "4a", 0, 0, 0], ["In", "4b", 0.5, 0.5, 0.5]]}}, "values": {"formation_energy_eV_per_atom": -0.732, "energy_above_hull_meV_per_atom": 0, "cohesive_energy_eV_per_atom": 4.97, "band_gap_eV": 0.0, "states_at_fermi_level_per_eV_per_atom": 0.55, "unenhanced_sommerfeld_coefficient_mJ_per_K2_per_mol_of_atoms": 1.29, "density_g_per_cm3": 11.99, "volume_Å3_per_atom": 17.53, "magnetic_order": "none", "formation_energy_with_spin_orbit_eV_per_atom": -0.731, "band_gap_with_spin_orbit_eV": 0.0, "states_at_fermi_level_with_spin_orbit_per_eV_per_atom": 0.53, "dimensions_of_bonding": 3, "is_polar": false, "nearest_neighbours_Å": {"Pd–Hf": 2.83, "Pd–In": 2.83}, "neighbours": {"Pd": "4 Hf at 2.83 Å, 4 In at 2.83 Å and 6 Pd at 3.27 Å", "Hf": "8 Pd at 2.83 Å and 6 In at 3.27 Å", "In": "8 Pd at 2.83 Å and 6 Hf at 3.27 Å"}, "lowest_mixture_of_other_formulas": [{"formula": "Hf2Pd2In", "space_group": "P4_2/mnm", "share_of_atoms": 0.446, "formation_energy_eV_per_atom": -0.685, "structure_is_from": "the Materials Project"}, {"formula": "HfPd3", "space_group": "P6_3/mmc", "share_of_atoms": 0.286, "formation_energy_eV_per_atom": -0.881, "structure_is_from": "the Materials Project"}, {"formula": "Pd2In3", "space_group": "P-3m1", "share_of_atoms": 0.268, "formation_energy_eV_per_atom": -0.556, "structure_is_from": "the Materials Project"}], "energy_above_that_mixture_meV_per_atom": -26}, "measured": ["Measured: band gap 0 eV (Heusler, a metal, no gap)."], "notes_on_the_results": {"notes": ["The formation energy is relative to fcc Pd (ferromagnetic in r²SCAN, unlike the real metal; the moments lower it by about 10 meV per atom), hcp Hf and tetragonal In.", "No lower state came from starting with parallel or opposed spins."]}, "run_times": {"relaxation_and_ground_state": ["r²SCAN single point, 8 runs: from 2 s (4 atoms, 432 k-points, light settings) to 37 s (8 atoms, 216 k-points, spin-polarised, light settings) on 4 vCPUs (AMD EPYC), summing to 95 s.", "r²SCAN relaxation, 2 runs (4 atoms, 4 steps): 6 s (8×8×8 k-mesh) and 39 s (15×15×15 k-mesh) on 4 vCPUs (AMD EPYC).", "r²SCAN single point with band energies (4 atoms, 9×9×9 k-mesh, bands at 108 k-points): 10 s on 4 vCPUs (AMD EPYC).", "r²SCAN single point with density of states (4 atoms, 2,000 k-points): 7 s on 4 vCPUs (AMD EPYC).", "r²SCAN+SOC single point with density of states (4 atoms, 2,000 k-points): 10 s on 16 vCPUs (AMD EPYC).", "Together these used 13 vCPU-minutes."]}}